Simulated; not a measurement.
{"formula": "MgNi4Zn", "space_group": "F-43m", "property": "plasma frequency and Fermi velocity", "method": {"name": "r²SCAN", "program": "The DFT code and BoltzTraP2 26.3.1", "known_error": "In our tests on 28 metals, its plasma frequencies missed the measured ones by 13% in the median and were mostly too high, most of all in the magnets Fe and FeSn, at 1.7 and 2.6 times the measured."}, "notes": ["BoltzTraP2 interpolated the bands from 256 irreducible k-points. The sums over the Fermi surface are at 300 K, without spin–orbit coupling. The plasma frequency is Drude's, unscreened. All electrons are taken to have one mean free path λ, which isn't calculated. Correlations that make electrons heavier are left out."], "values": {"plasma_frequency_eV": 4.86, "rms_fermi_velocity_1e5_m_per_s": 3.47, "resistivity_times_mean_free_path_1e-16_ohm_m2": 7.51}, "structure": {"cell": {"a": 6.644}, "sites": [["Mg", "4a", 0, 0, 0], ["Ni", "16e", 0.6247, 0.6247, 0.6247], ["Zn", "4c", 0.25, 0.25, 0.25]], "relaxed_in": "r²SCAN", "starting_structure": "a calculated one from the Alexandria database"}, "ground_state": {"method": "r²SCAN", "program": "dft", "energy_above_hull_meV_per_atom": 80, "magnetic_order": "none"}, "notes_on_the_results": {"notes": ["On their own k-mesh, these sums have 0.92 states per eV and atom at the Fermi level."]}, "run_times": {"this_property": ["r²SCAN single point with band energies, 5 runs (6 atoms, 9×9×9 k-mesh): from 9 s (bands at 45 k-points) to 30 s (bands at 320 k-points) on 4 vCPUs (AMD EPYC), summing to 96 s.", "BoltzTraP2, band interpolation and Boltzmann transport, 3 runs (6 atoms, 6 bands): from 8 s (45 irreducible k-points) to 9 s (256 irreducible k-points) on 4 vCPUs (AMD EPYC), summing to 25 s.", "Together these used 8.1 vCPU-minutes."]}}